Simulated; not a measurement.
{"formula": "BaFe(SeO4)2", "space_group": "P-1", "property": "band gap and magnetic moments under pressure", "method": {"name": "r²SCAN+U (U = 2.5 eV on Fe), from cells of slightly less and more volume with the shape and atoms relaxed, at 0 K", "program": "dft", "known_error": "In our tests of r²SCAN on nine mostly stiff crystals without moments, the gap's dE/d ln V was on average 1.0 eV from the measured one and its dE/dP 7 meV per GPa, though a soft crystal's error per GPa can be many times that, and those tests say nothing of a magnet's slopes."}, "notes": ["The remaining notes are on the crystal's structure and ground state.", "The crystal's structure is within 0.1 Å of space group R-3.", "In our tests on oxides, the gap in r²SCAN with a U missed measured ones by 0.5 eV on average, and was about as often too wide as too narrow.", "r²SCAN+U can choose the wrong magnetic order, or give one to a crystal that really has none.", "With a U, an order of the d orbitals can distort a crystal far more than it really does."], "caution": "Some of these results are doubtful; see the notes after them.", "values": {"gap_slope_with_pressure_meV_per_GPa": -2.4, "gap_slope_with_log_volume_eV": 0.12, "least_direct_gap_slope_with_log_volume_eV": 0.42, "log_moment_slope_with_log_volume": 0.0, "hydrostatic_bulk_modulus_GPa": 50.8}, "structure": {"cell": {"a": 5.038, "b": 5.061, "c": 8.101, "alpha": 108.05, "beta": 90.21, "gamma": 119.64}, "sites": [["Ba", "1a", 0, 0, 0], ["Fe", "1f", 0.5, 0, 0.5], ["Se", "2i", 0.2426, 0.4868, 0.729], ["O", "2i", 0.0949, 0.8609, 0.3303], ["O", "2i", 0.2263, 0.7608, 0.6674], ["O", "2i", 0.3161, 0.6322, 0.9476], ["O", "2i", 0.4676, 0.5615, 0.3317]], "relaxed_in": "r²SCAN+U (U = 2.5 eV on Fe)", "starting_structure": "a calculated one from the Alexandria database"}, "ground_state": {"method": "r²SCAN+U", "program": "dft", "energy_above_hull_meV_per_atom": 66, "band_gap_eV": 2.09, "magnetic_order": "ferromagnetic", "kind_of_order_is_decided_in_this_method": false}, "notes_on_the_results": {"notes": ["With 2% less and more volume (steps of 0.02 in ln V), and the shape and atoms relaxed, in the same magnetic order, the pressure changes by +1.07 and −0.96 GPa, which is a bulk modulus of 50.8 GPa. Each 1% of volume changes a by 0.19%, b by 0.21% and c by 0.56%, and the angles too.", "The r²SCAN+U gap changes by −3 meV when squeezed and by +2 meV when stretched, so dE/d ln V is 0.12 eV and dE/dP is −2.4 meV per GPa.", "The least direct gap changes by −9 meV when squeezed and by +8 meV when stretched, so its dE/d ln V is 0.42 eV and its dE/dP is −8.3 meV per GPa.", "The integral of the spin density's size, which is 0.34 μB per atom, changes by 0.00% when squeezed and by 0.00% when stretched, so d ln m/d ln V is 0.00. The net moment doesn't change.", "A slope of under 1 eV in the volume is within the method's error, so even its sign is unsure.", "The remaining notes are on the crystal's structure and ground state.", "The crystal's relaxation began in space group R-3 with 12 atoms in the primitive cell, and didn't keep that symmetry.", "The magnetic order is undecided, since the lowest states are too close to rank with confidence.", "The gap depends on the order: in r²SCAN+U and on the same k-points, another state, with opposed spins and no net moment, has a gap that is 0.07 eV wider."]}, "run_times": {"this_property": ["r²SCAN+U relaxation in a fixed cell, 9 runs (12 atoms, 256 k-points, spin-polarised): from 23 s (1 step) to 1.9 min (6 steps) on 16 vCPUs, summing to 10 min.", "r²SCAN+U single point with band energies, 3 runs (12 atoms, 256 k-points, bands at 88 k-points, spin-polarised): 25 to 28 s each on 16 vCPUs (AMD EPYC), summing to 78 s.", "Together these used 3.1 vCPU-hours."]}}